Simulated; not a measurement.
{"formula": "La2Ni5B4", "space_group": "C2/m", "property": "Bader charges", "method": {"name": "r²SCAN, with Bader's analysis of the density", "program": "our DFT code", "known_error": "In our tests on over 100 crystals, our DFT code's and VASP's mean charges of an element differed by 0.01 e in the median, and by about 0.3 e at most, in perchlorates, where our DFT code's match a calculation with all the electrons."}, "notes": ["Sites are numbered by element in the order of the structure's list, and are given only where an element's atoms differ by 0.05 e or more.", "A Bader charge is not an oxidation state: in a salt it's usually smaller, and in an alloy it also counts how the atoms share the space.", "Our own script averages the atoms' charges, and gives any maximum of the density on a bond between two like atoms of a non-metal or metalloid to those atoms.", "Electrons between the atoms, as in an electride, count as an atom's unless the density has a maximum there."], "structure": {"cell": {"a": 9.752, "b": 5.122, "c": 6.782, "beta": 124.88}, "sites": [["La", "4i", 0.2744, 0, 0.8527], ["Ni", "2a", 0, 0, 0], ["Ni", "8j", 0.0776, 0.2525, 0.3746], ["B", "4i", 0.2213, 0, 0.3404], ["B", "4i", 0.403, 0, 0.3646]], "relaxed_in": "r²SCAN", "starting_structure": "a measured one from the Crystallography Open Database"}, "values": {"mean_charges_e": {"La": 1.49, "Ni": -0.2, "B": -0.49}, "charges_of_unlike_sites_e": {"Ni1": -0.35, "Ni2": -0.16, "B1": -0.41, "B2": -0.57}, "mean_basin_volumes_Å3": {"La": 19.7, "Ni": 12.9, "B": 8.8}}, "ground_state": {"method": "r²SCAN", "program": "our DFT code", "energy_above_hull_meV_per_atom": 3, "magnetic_order": "none"}, "run_times": {"this_property": ["Our DFT code, r²SCAN single point with Bader charges (11 atoms, 600 k-points): 32 s on 16 vCPUs (Intel Xeon)."]}}